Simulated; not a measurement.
{"formula": "Pd6AgAu5", "space_group": "P2/m", "property": "plasma frequency and Fermi velocity", "method": {"name": "r²SCAN", "program": "The DFT code and BoltzTraP2 26.3.1", "known_error": "In our tests on 28 metals, its plasma frequencies missed the measured ones by 13% in the median and were mostly too high, most of all in the magnets Fe and FeSn, at 1.7 and 2.6 times the measured."}, "notes": ["BoltzTraP2 interpolated the bands from 5911 irreducible k-points. The sums over the Fermi surface are at 300 K, without spin–orbit coupling. The plasma frequency is Drude's, unscreened. All electrons are taken to have one mean free path λ, which isn't calculated. Correlations that make electrons heavier are left out."], "values": {"plasma_frequency_eV": 5.91, "rms_fermi_velocity_1e5_m_per_s": 6.91, "resistivity_times_mean_free_path_1e-16_ohm_m2": 10.8, "lowest_plasma_frequency_eV": 5.57, "highest_plasma_frequency_eV": 6.28, "resistivity_times_mean_free_path_along_best_axis_1e-16_ohm_m2": 9.27, "resistivity_times_mean_free_path_along_worst_axis_1e-16_ohm_m2": 13.6}, "structure": {"cell": {"a": 4.905, "b": 5.681, "c": 6.943, "beta": 90.28}, "sites": [["Pd", "2i", 0, 0.2501, 0], ["Pd", "4o", 0.3328, 0.2499, 0.6662], ["Ag", "1d", 0.5, 0, 0], ["Au", "1e", 0.5, 0.5, 0], ["Au", "2m", 0.1667, 0, 0.3319], ["Au", "2n", 0.1671, 0.5, 0.3319]], "relaxed_in": "r²SCAN", "starting_structure": "a calculated one from the Alexandria database"}, "ground_state": {"method": "r²SCAN", "program": "dft", "energy_above_hull_meV_per_atom": 12, "magnetic_order": "none"}, "notes_on_the_results": {"notes": ["The plasma frequency is 6.28 eV at 11° from [10−1], 5.85 along b and 5.57 at 24° from the normal to the bc plane, with a root mean square of 5.91. On their own k-mesh, these sums have 0.45 states per eV and atom at the Fermi level.", "The resistivity times λ is 9.27 × 10⁻¹⁶ Ω m² at 6° from [10−1], 10.5 along b and 13.6 at 26° from [101], with a harmonic mean of 10.8."]}, "run_times": {"this_property": ["r²SCAN single point with band energies, 20 runs (12 atoms, 240 k-points): from 16 s (bands at 109 k-points) to 48 s (bands at 657 k-points) on 16 vCPUs (AMD EPYC), summing to 9.9 min.", "BoltzTraP2, band interpolation and Boltzmann transport, 4 runs (12 atoms, 13 bands): from 13 s (109 irreducible k-points) to 34 s (2,108 irreducible k-points) on 4 vCPUs (AMD EPYC), summing to 76 s.", "BoltzTraP2, band interpolation and Boltzmann transport (12 atoms, 13 bands, 5,911 irreducible k-points): 2.1 min on 32 vCPUs (AMD EPYC).", "Together these used 3.8 vCPU-hours."]}}